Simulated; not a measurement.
{"property": "binding of a point defect to a dislocation", "host": "BAs", "host_structure": "zinc-blende", "dislocation": "30° Shockley partial", "burgers_vector": "1/6⟨112⟩, 1.95 Å long", "line": "⟨110⟩", "glide_plane": "{111}", "core": "As core", "form": "glide set, with its core atoms paired along the line", "defect": "Si in place of As", "series": ["Substitutes for As, and its vacancy, at the 30° Shockley partial (As core) in BAs, by defect", "Si in place of As at the dislocations of BAs, by dislocation"], "definition": "The defect's energy in the perfect crystal less that at its best place found at the core, each over the same cell without it, so that a positive value means attraction. The defect is defined by the atoms added and removed, and may take any shape. The main value has the Fermi level at the middle of each method's own gap, and on each side the charge that HSE06 makes stable there, among those found. The cores' own bands keep their filling.", "cell": "A periodic cell of 576 atoms, 13.5 Å long along the line, has two straight dislocations of opposite sign, joined by a ribbon of intrinsic stacking fault. Each lies 16 Å from the nearest other, and the cell was strained to cancel its mean stress, except along the line. The two cores are chemically unlike, and can carry opposite charges, which shifts each one's electrostatic potential. One dislocation takes the defect.", "method": "Plane-wave PAW DFT in our DFT code, at 0 K, with no vibrations or spin–orbit coupling. Every run has a cutoff of 330 eV (the middle of its fade, and below the program's default for many elements), with our DFT code's larger frozen core for As, and Gaussian smearing of 0.01 eV. r²SCAN relaxed the structures, at its own lattice. The values in HSE06 and a dielectric-dependent r²SCAN hybrid (10.7% exact exchange, which is 1/ε∞ in r²SCAN) are single points on those. Each supercell's energy follows our DFT code's search for lower electronic states, magnetic ones included. The reference is a perfect supercell of 576 atoms with the same length along the line. Forces are under 0.02 eV/Å, at the k-point (¼, ¼, ¼). Charged cells have Kumagai and Oba's correction, with r²SCAN's static permittivity (a mean of 9.4), and the two cells are aligned by the potential at the atoms farthest from the cores. A charge counts only where our own test finds its carriers bound to the defect, and not spread through the cell or along a core. A carrier that only a hybrid's own relaxation would trap is missed.", "search": "At the core the learned potential PET-MAD made 62 relaxations, from unlike sites and from random leaps. At each charge of the main search another learned potential relaxed 39 starts. DFT relaxed 11 structures: the lowest of those and some sites picked for their strain or bonding, and at other charges its own lowest and some with a bond opened. The perfect crystal was searched likewise, with 3 in DFT.", "known_errors": "This kind of calculation missed its small check against measurements. In Si, r²SCAN binds neutral O 44% and neutral B 90% more strongly than measured, and neutral Au 53% more weakly, though measurements average over sites. A weaker check of sites, mostly against images of nitride alloys, passed with 9 of 10: in eight cases in GaN, AlN and diamond (four from one experiment) r²SCAN puts the solute on the observed side of the core, as its size alone would, and in GaN it picks the dislocation that gathers more Al, but not the one that gathers more Mg. Binding energies in other hosts, and the charge levels, are unchecked. In 15 repeats, a cell with 1.8 times the atoms changed r²SCAN's binding by 0.025 eV (3%) on average, and by up to 0.08 eV (20%) for a charged dopant in GaAs. In 5, a longer line changed it by 0.016 eV (1%) on average. In 29 random cases, two searches from different seeds, one twice as wide and neither with exchanges of atoms, gave main values within 0.05 eV in 25. For a vacancy and an interstitial in SiC they differed by 0.6 and 0.7 eV (19 and 66%). In 6 cases the energy at some charge differed by over 0.1 eV, so the other charges and the levels are less sure. On 67 bindings in 14 semiconductors, r²SCAN in VASP differed by 0.024 eV (2%) on average, and at most by 0.18 eV (43%), for Cu in InP. That leaves out five in which VASP ended in another spin state, and those in which it gave no value. In 58 tests of r²SCAN, PBEsol and RPBE on small cells, these settings gave forces within 0.5% of those at 600 eV with the default cores.", "doubts": ["A charged defect's binding here includes the electrostatic potential of a charged line, which depends on the distance to the other core, and in a real crystal on its screening.", "Some of these results are doubtful; see the notes after them."], "charge": {"at_the_core": -1, "in_the_perfect_crystal": -1}, "binding_energy_eV": {"r²SCAN": 0.67, "HSE06": 0.73, "dielectric-dependent r²SCAN hybrid": 0.72}, "agreement": "All find attraction. They span 0.06 eV, or 8% of their mean size.", "by_charge": {"+1": {"r²SCAN at the core": "leaves holes in a band", "r²SCAN in the perfect crystal": "leaves holes in a band"}, "0": {"r²SCAN at the core": "leaves holes in a band", "r²SCAN in the perfect crystal": "leaves holes in a band"}, "−1": {"r²SCAN at the core": "3 B + 1 As at 1.97–2.54 Å, 0.0 μB", "r²SCAN in the perfect crystal": "4 B at 2.03 Å, 0.0 μB", "binding_eV": {"r²SCAN": 0.67, "HSE06": 0.73}}, "−2": {"r²SCAN at the core": "3 B + 1 As at 1.98–2.57 Å, 1.0 μB, but not stable while the clean core is neutral, so the core itself may hold these carriers", "r²SCAN in the perfect crystal": "not calculated"}}, "charge_levels": {"about": "Transitions between the charges that count, in eV above the perfect crystal's valence edge, so with no shallow, hydrogen-like ones. HSE06 has only the charges that r²SCAN makes stable, or nearly so, in or near its gap, at the core or in the crystal. The core's are given only within the window in which the clean core stays neutral, as judged by the clean array's bands and by opening a bond to trap two carriers.", "r²SCAN": {"crystal's_gap": 1.4, "in_the_perfect_crystal": "none found", "window": [0.11, 0.7], "at_the_core": "none found", "binding_eV_with_the_Fermi_level_at_the_window's_ends": [0.67, 0.67]}, "HSE06": {"crystal's_gap": 1.84, "in_the_perfect_crystal": "none found", "window": [0.12, 1.16], "at_the_core": "none found", "binding_eV_with_the_Fermi_level_at_the_window's_ends": [0.73, 0.73]}}, "by_place": {"about": "r²SCAN's binding at each unlike place that it relaxed, with the charge −1 there and in the perfect crystal.", "columns": ["x from the core's middle (Å)", "y", "the clean site's volume (% over the crystal's)", "nearest atoms", "binding (eV)"], "rows": [[-0.1, -0.9, 12.2, "3 B + 1 As at 1.97–2.54 Å", 0.67], [0.0, -0.9, 12.8, "3 B + 1 As at 1.97–2.53 Å", 0.67], [2.8, -0.7, -2.4, "4 B at 1.99–2.09 Å", 0.35], [0.9, -3.6, -4.6, "4 B at 1.99–2.04 Å", 0.25], [-9.4, 7.7, 0.0, "4 B at 2.03–2.04 Å", -0.02, "between the dislocations"]]}, "structures_in_r²SCAN": {"about": "Of the main states. Atoms are given in Å from the guest, with z along the line, and at the core y normal to {111}. The crystal's nearest neighbours are 2.07 Å apart. A Löwdin charge depends on its basis, and suits only a comparison of the two places.", "clean_core": {"period_ang": 6.77, "in_6.77_ang_of_line": {"rings_of_3_4_5_or_7_atoms": {"5": 3}, "atoms_without_their_four_usual_neighbours": {"As bonded to 1 As and 3 B": 2}}, "shortest_and_longest_bonds_ang": {"B–As": [2.01, 2.19], "As–As": [2.6, 2.6]}, "least_and_greatest_bond_angle_deg": [93, 125]}, "at_the_core": {"ang_from_the_core's_middle": 0.9, "side": "the extra half-plane's (compressed)", "clean_site's_Voronoi_volume_percent_over_the_crystal's": 12.2, "clean_site's_neighbours": {"As": 1, "B": 3}, "electron's_potential_energy_at_the_clean_site_over_the_far_atoms'_eV": -0.56, "nearest_atoms": "3 B + 1 As at 1.97–2.54 Å", "ang_off_its_site": 0.01, "host_atoms_that_moved_over_0.3_bonds": 0, "Lowdin_charge_e": 0.54, "moment_added_to_the_cell_muB": 0.0, "charge_correction_eV": 0.09, "atoms": ["Si 0.00 0.00 0.00", "B -1.76 0.88 -0.04", "B 0.02 -1.97 -0.36", "B 1.72 0.85 -0.66", "As 0.05 0.01 2.54", "As 2.85 0.18 1.00", "As 1.01 -2.71 1.25", "As -2.68 0.18 -1.78", "As -2.80 0.20 1.60", "As -1.90 -2.64 -0.25", "As -1.50 2.94 0.26", "B 1.87 0.87 2.68", "As 1.59 2.91 -1.01", "As 0.98 -2.61 -2.10", "B 0.05 -1.99 2.95", "As 2.77 0.18 -2.33", "B 2.90 -1.90 1.12", "B 0.54 3.59 0.58"]}, "in_the_perfect_crystal": {"nearest_atoms": "4 B at 2.03 Å", "ang_off_its_site": 0.0, "host_atoms_that_moved_over_0.3_bonds": 0, "Lowdin_charge_e": 0.56, "moment_added_to_the_cell_muB": 0.0, "charge_correction_eV": 0.09, "atoms": ["Si 0.00 0.00 0.00", "B -0.96 0.68 -1.66", "B -0.96 0.68 1.66", "B 1.92 0.68 0.00", "B 0.00 -2.03 0.00", "As -1.94 -2.76 0.00", "As -2.91 0.01 1.69", "As 0.97 -2.76 1.68", "As 1.95 2.75 0.00", "As 2.92 0.01 1.68", "As -2.91 0.01 -1.69", "As -0.01 0.01 3.37", "As 2.92 0.01 -1.68", "As -0.98 2.75 1.69", "As 0.97 -2.76 -1.68", "As -0.98 2.75 -1.69", "As -0.01 0.01 -3.37"]}}, "notes_on_the_results": {"doubts": ["In r²SCAN the clean cell would itself take up charge at that Fermi level, so the neutral line isn't the true reference there."]}, "run_times": ["r²SCAN relaxation of the host alone in the dipole's cell, with a search for lower electronic states, in our DFT code (576 atoms): 33 s on one H100.", "a search of a defect's sites and shapes, with the learned potential PET-MAD, 2 runs (576 atoms): 167 to 231 s each on 16 vCPUs (AMD EPYC, Intel Xeon).", "r²SCAN relaxation of the defect in the dipole's cell, with a search for lower electronic states, in our DFT code, 11 runs (576 atoms): 21 to 42 s each on one H100.", "relaxations with a learned potential, and not DFT, 7 runs (576 atoms): 5 to 7 s each on one shared H100.", "r²SCAN relaxation of the host after the guest has left, in the dipole's cell, with a search for lower electronic states, in our DFT code, 2 runs (576 atoms): 20 to 21 s each on one H100.", "HSE06 single point of the defect in the dipole's cell, with a search for lower electronic states, in our DFT code, 2 runs (576 atoms): 36 to 38 s each on one H100.", "HSE06 single point of the host alone in the dipole's cell, with a search for lower electronic states, in our DFT code (576 atoms): 39 s on one H100.", "r²SCAN relaxation of carriers that the clean core traps, in the dipole's cell, with a search for lower electronic states, in our DFT code, 2 runs (576 atoms): 25 to 28 s each on one H100.", "HSE06 single point of carriers that the clean core traps, in the dipole's cell, with a search for lower electronic states, in our DFT code (576 atoms): 38 s on one H100.", "dielectric-dependent r²SCAN hybrid single point of the defect in the dipole's cell, with a search for lower electronic states, in our DFT code (576 atoms): 46 s on one H100.", "dielectric-dependent r²SCAN hybrid single point of the host alone in the dipole's cell, with a search for lower electronic states, in our DFT code (576 atoms): 48 s on one H100.", "r²SCAN relaxation of the host alone in the perfect supercell, with a search for lower electronic states, in our DFT code (576 atoms): 20 s on one H100.", "r²SCAN relaxation of the defect in the perfect supercell, with a search for lower electronic states, in our DFT code, 3 runs (576 atoms): 23 to 43 s each on one H100.", "HSE06 single point of the defect in the perfect supercell, with a search for lower electronic states, in our DFT code (576 atoms): 37 s on one H100.", "HSE06 single point of the host alone in the perfect supercell, with a search for lower electronic states, in our DFT code (576 atoms): 38 s on one H100.", "dielectric-dependent r²SCAN hybrid single point of the defect in the perfect supercell, with a search for lower electronic states, in our DFT code (576 atoms): 45 s on one H100.", "dielectric-dependent r²SCAN hybrid single point of the host alone in the perfect supercell, with a search for lower electronic states, in our DFT code (576 atoms): 47 s on one H100."]}